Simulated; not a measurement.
{"formula": "Ga3AlP4", "space_group": "P-43m", "property": "a dopant's or impurity's charge states, levels and formation energy", "of": {"defect": "Ge on Ga's site"}, "series": ["Guests on Ga's site in Ga3AlP4 (P-43m)", "Ge on Ga's site in different crystals"], "results": {"r²SCAN": {"method": {"name": "r²SCAN supercell at one k-point, searched from several starting structures in PBEsol, corrected for its size, and set against HSE06's band edges, with the energies of the states that are stable or nearly so from a larger supercell of 96 atoms", "program": "VASP 6.6.1 for the supercells and the alignment of the band edges, and our DFT code for the host's permittivities, gap in HSE06 and competing phases, with our own scripts for the search, the relaxations and the size correction", "known_error": "As it's run here, 16 levels of single donors were 0.12 eV from measured ones on average, or 39% of their mean depth. It gave no value for 4 more, which may be the harder ones. The tests of the method as it's run here weren't blind: the calculation, and our rules for which values count, were refined after results on those cases had been seen, though nothing was fitted to them. With earlier builds and no larger supercell, a blind test missed our pass mark on 20 donors, whose depths were 0.15 eV from measured ones on average (75% of the mean depth). Formation energies were checked only for 8 interstitial 3d metals in Si, and were 0.43 eV (16%) from measured ones on average, and mostly too low.", "formation_energies": "They are VASP's, all shifted by under 0.01 eV, which is our DFT code's difference from it on single points at a charge of +1, each with its own elements. That is because VASP's PAW files here are lighter."}, "values": {"host_band_gap_in_HSE06_eV": 2.29, "stable_charges": [1, 0], "transition_levels": [{"charges": "+1/0", "above_valence_band_eV": 2.11, "below_conduction_band_eV": 0.18}], "formation_energy_with_fermi_level_at_valence_band_top_eV": {"+1": -0.92, "0": 1.19}, "formation_energy_with_fermi_level_in_mid_gap_eV": 0.23, "growth_for_these_energies": {"favours_the_defect": "most", "chemical_potentials_from_elements_at_0_K_eV": {"Ge": 0.0, "Ga": -1.0}, "in_equilibrium_with": ["solid GeP from the Materials Project", "solid GaP from the Materials Project"]}, "unpaired_electrons": {"+1": 0, "0": 1}}, "bader_charges": {"method": "Bader's partition of r²SCAN's density in our DFT code, on VASP's structures and spins, in units of e. They are usually much smaller than formal charges.", "by_the_cell's_charge": {"+1": {"guest": 0.79, "atom_that_it_replaces": 0.92, "nearest_neighbours": [{"element": "P", "count": 4, "mean_charge": -1.11, "in_the_perfect_crystal": -1.24}]}, "0": {"guest": 0.7, "atom_that_it_replaces": 0.92, "nearest_neighbours": [{"element": "P", "count": 4, "mean_charge": -1.16, "in_the_perfect_crystal": -1.24}]}}}, "second_code": {"method": "Our DFT code repeated the stable states in r²SCAN as single points on VASP's structures and spins, with its own PAW files and its own energies of the elements. It then searched each for a lower electronic state, with the spin free and the atoms held. The structures, the band edges, any change in a larger supercell and any hydrogen-like estimate are taken from the first calculation, so those aren't checked.", "levels_above_valence_band": {"(+1/0)": {"VASP_eV": 2.11, "dft_eV": 2.11, "difference_as_percent_of_the_gap": 0.1}}, "formation_energy_from_the_elements_in_mid_gap": {"VASP_eV": 1.23, "dft_eV": 1.23, "difference_as_percent": -0.2}, "search_by_charge": {"+1": "It found no state more than 0.05 eV lower.", "0": "It found no state more than 0.05 eV lower."}}}, "HSE06": {"method": {"name": "HSE06 supercell at one k-point, with the atoms relaxed from where r²SCAN left them after a search in PBEsol, and corrected for its size, with r²SCAN's changes of energy in a larger supercell of 96 atoms", "program": "Our DFT code, after the semilocal runs in VASP 6.6.1, with our own scripts for the search, the relaxations and the size correction", "known_error": "As it's run here, 19 levels of single donors were 0.10 eV from measured ones on average, or 32% of their mean depth. It gave no value for 1 more, which may be the harder ones. The tests of the method as it's run here weren't blind: the calculation, and our rules for which values count, were refined after results on those cases had been seen, though nothing was fitted to them. With an earlier build of VASP, no larger supercell and the atoms held, a blind test missed our pass mark on 20 donors, whose depths were 0.13 eV from measured ones on average (59% of the mean depth)."}, "values": {"host_band_gap_eV": 2.29, "stable_charges": [1, 0], "transition_levels": [{"charges": "+1/0", "above_valence_band_eV": 2.06, "below_conduction_band_eV": 0.23, "doubt": "One of its states may have a widely spread carrier, so it is less sure"}]}}, "DD-RSH-CAM": {"method": {"name": "DD-RSH-CAM supercell at one k-point, with the atoms relaxed from where r²SCAN left them after a search in PBEsol, and corrected for its size, with r²SCAN's changes of energy in a larger supercell of 96 atoms", "program": "Our DFT code, after the semilocal runs in VASP 6.6.1, with our own scripts for the search, the relaxations and the size correction", "known_error": "As it's run here, 20 levels of single donors were 0.15 eV from measured ones on average, or 50% of their mean depth, and mostly too deep. The tests of the method as it's run here weren't blind: the calculation, and our rules for which values count, were refined after results on those cases had been seen, though nothing was fitted to them. With an earlier build of VASP, no larger supercell and the atoms held, a blind test missed our pass mark on 17 donors, whose depths were 0.19 eV from measured ones on average (79% of the mean depth)."}, "values": {"stable_charges": null, "transition_levels": null}}}, "agreement": "The functionals r²SCAN and HSE06 agree that this defect can turn positive (a donor level), and that it is stable at a charge of +1 and 0. A level counts here however deep it is, and needn't dope the crystal. The defect has no settled list of charges in DD-RSH-CAM. The one level that can be compared is (+1/0): r²SCAN and HSE06 put it 92% and 90% of the way up their gaps, and differ by 2% of the gap. Levels that aren't settled in DD-RSH-CAM are left out of this comparison, and may differ more. These results aren't independent: the hybrids start from r²SCAN's structures and spins, or from each other's, and try no other charge, and r²SCAN takes HSE06's band edges.", "formation_energy_from_the_elements_in_mid_gap": {"about": "The guest comes from its element at 0 K, and any atom that it replaces returns to its own, so no compound limits their chemical potentials. The Fermi level is in the middle of HSE06's gap, and each method has its own lowest charge there. The elements have r²SCAN's structures and magnetic orders in each method, but for weak moments and moves worth under 0.05 eV, and any change that r²SCAN found in a larger supercell is added in each. Unless it's noted otherwise, the r²SCAN and rev-vdW-DF2 values are VASP's, shifted by our DFT code's difference from it on single points in r²SCAN. The HSE06 value comes from the same code and supercells as its levels, with no dispersion forces. The rev-vdW-DF2 value comes from single points in VASP on r²SCAN's structures and spins, at each charge within 0.5 eV of the lowest in r²SCAN. HSE06's and rev-vdW-DF2's formation energies haven't been checked against measurements.", "r²SCAN": {"program": "VASP, shifted towards our DFT code", "charge": 1, "energy_eV": 1.23}, "HSE06": {"program": "our DFT code", "charge": 1, "energy_eV": 1.18, "by_charge_with_fermi_level_at_valence_band_top_eV": {"+1": 0.04, "0": 2.1}}, "rev-vdW-DF2": {"program": "VASP, shifted towards our DFT code", "charge": 1, "energy_eV": 1.1}, "agreement": {"on_the_sign": "they agree", "spread_eV": 0.13, "spread_as_percent_of_the_mean_size": 11}}, "explaining_quantities": {"about": "These are for the first supercell, and the charges that came out stable, except those whose energy is only an estimate. Each functional relaxes from the last one's structure, and stops once it's predicted to gain under 8 meV more (16 in r²SCAN, after its first step), so distances may be a few hundredths of an Å off its own minimum, or still the last one's. One k-point can split bonds that should be equal, by as much as 6% for a soft centre in a narrow gap, and so a splitting of that size doesn't show a real distortion. A guest's move off its site may be false too. Orbitals are Kohn–Sham ones at the supercell's one k-point, which misses the band edges, and count from that functional's own valence-band top with no correction for the cell's charge, so they aren't transition levels. The nearest atoms needn't all be bonded.", "host_band_edges_on_r²SCAN's_structure_with_the_mean_potentials_aligned": {"r²SCAN": {"valence_band_top_eV": 0.0, "conduction_band_bottom_eV": 1.89}, "HSE06": {"valence_band_top_eV": -0.26, "conduction_band_bottom_eV": 2.03}}, "host_static_permittivity_in_r²SCAN_principal_values": [10.9, 10.9, 10.9], "r²SCAN": {"moments_and_shares": "within VASP's atomic spheres", "nearest_atoms_of_the_replaced_atom_Å": {"P": [2.36, 2.36, 2.36, 2.36]}, "by_charge": {"+1": {"no_atom_moved_in_this_functional": true, "nearest_atoms_Å": {"P": [2.35, 2.35, 2.35, 2.35]}, "guest_off_its_site_Å": 0.0, "largest_move_of_a_host_atom_Å": 0.04, "the_cell's_moment_μB": 0, "highest_filled_orbital": {"eV": -0.7, "percent_on_the_guest": 0}, "lowest_empty_orbital": {"eV": 1.85, "percent_on_the_guest": 19}}, "0": {"no_atom_moved_in_this_functional": true, "nearest_atoms_Å": {"P": [2.38, 2.38, 2.39, 2.39]}, "guest_off_its_site_Å": 0.01, "largest_move_of_a_host_atom_Å": 0.03, "the_cell's_moment_μB": 1, "moment_on_the_guest_μB": 0.09, "highest_filled_orbital": {"eV": 1.76, "percent_on_the_guest": 22}, "lowest_empty_orbital": {"eV": 1.91, "percent_on_the_guest": 17}}}}, "HSE06": {"moments_and_shares": "Hirshfeld's and Voronoi's, in our DFT code", "nearest_atoms_of_the_replaced_atom_Å": {"P": [2.36, 2.36, 2.36, 2.36]}, "by_charge": {"+1": {"no_atom_moved_in_this_functional": true, "nearest_atoms_Å": {"P": [2.35, 2.35, 2.35, 2.35]}, "guest_off_its_site_Å": 0.0, "largest_move_of_a_host_atom_Å": 0.04, "the_cell's_moment_μB": 0, "highest_filled_orbital": {"eV": -0.74, "percent_on_the_guest": 0}, "lowest_empty_orbital": {"eV": 2.3, "percent_on_the_guest": 7}}, "0": {"no_atom_moved_in_this_functional": true, "nearest_atoms_Å": {"P": [2.38, 2.38, 2.39, 2.39]}, "guest_off_its_site_Å": 0.01, "largest_move_of_a_host_atom_Å": 0.03, "the_cell's_moment_μB": 1, "moment_on_the_guest_μB": 0.1, "highest_filled_orbital": {"eV": 1.97, "percent_on_the_guest": 10}, "lowest_empty_orbital": {"eV": 2.35, "percent_on_the_guest": 7}}}}, "DD-RSH-CAM": {"moments_and_shares": "Hirshfeld's and Voronoi's, in our DFT code", "nearest_atoms_of_the_replaced_atom_Å": {"P": [2.37, 2.37, 2.37, 2.37]}, "by_charge": {"+1": {"is_settled": false, "nearest_atoms_Å": {"P": [2.34, 2.34, 2.34, 2.34]}, "guest_off_its_site_Å": 0.01, "largest_move_of_a_host_atom_Å": 0.03, "the_cell's_moment_μB": 0, "highest_filled_orbital": {"eV": -0.72, "percent_on_the_guest": 0}, "lowest_empty_orbital": {"eV": 2.44, "percent_on_the_guest": 6}}, "0": {"is_settled": false, "nearest_atoms_Å": {"P": [2.37, 2.37, 2.38, 2.38]}, "guest_off_its_site_Å": 0.02, "largest_move_of_a_host_atom_Å": 0.03, "the_cell's_moment_μB": 1, "moment_on_the_guest_μB": 0.09, "highest_filled_orbital": {"eV": 1.95, "percent_on_the_guest": 8}, "lowest_empty_orbital": {"eV": 2.47, "percent_on_the_guest": 7}}}}}, "structure": {"host": {"relaxed_in": "r²SCAN", "relaxed_by": "our DFT code", "cell": {"a": 5.459}, "sites": [["Ga", "3c", 0, 0.5, 0.5], ["Al", "1a", 0, 0, 0], ["P", "4e", 0.25, 0.25, 0.25]], "starting_structure": "an ordered model of a disordered alloy, made by putting other elements into a structure from the Materials Project or the Crystallography Open Database and relaxing it with the learned potential PET-OMat"}, "defect_in_r²SCAN": {"supercell_vectors_Å": [[-5.459, -5.459, 5.459], [-5.459, 5.459, 5.459], [-5.459, 0.0, -10.919]], "the_16_nearest_atoms_from_the_guest_by_charge_Å": {"+1": [["P", 1.36, 1.36, 1.35], ["P", -1.36, 1.35, -1.36], ["P", -1.36, -1.35, 1.36], ["P", 1.36, -1.35, -1.36], ["Al", 0.03, -2.73, 2.73], ["Al", -0.03, -2.73, -2.73], ["Ga", 2.74, -2.73, 0.03], ["Ga", -2.74, -2.73, -0.03], ["Al", -0.02, 2.73, 2.74], ["Al", 0.02, 2.73, -2.74], ["Ga", -2.74, 2.74, 0.02], ["Ga", 2.74, -0.03, 2.74], ["Ga", 2.74, 2.74, -0.02], ["Ga", 2.74, 0.03, -2.74], ["Ga", -2.74, -0.03, -2.74], ["Ga", -2.74, 0.03, 2.74]], "0": [["P", -1.38, 1.38, -1.36], ["P", 1.36, 1.38, 1.38], ["P", -1.38, -1.39, 1.37], ["P", 1.38, -1.39, -1.37], ["Ga", 2.73, 0.02, -2.73], ["Al", 0.01, 2.73, -2.73], ["Ga", 2.73, 2.73, -0.02], ["Ga", 2.73, -0.03, 2.74], ["Ga", -2.74, -0.03, -2.73], ["Ga", -2.73, 0.02, 2.73], ["Al", -0.02, -2.74, -2.73], ["Al", -0.03, 2.73, 2.74], ["Al", 0.01, -2.74, 2.74], ["Ga", -2.75, 2.73, 0.03], ["Ga", 2.74, -2.75, 0.03], ["Ga", -2.75, -2.74, -0.02]]}}}, "notes": {"on all the methods": ["Charges from +1 to −1 were calculated, in a supercell of 48 atoms whose images lie 9.5 Å apart. There, at one mean-value k-point, away from Γ, VASP relaxed 22 defect structures with PBEsol, and then, with r²SCAN, the best at each charge that the defect held. A relaxation stops, often at its first step in the second functional, once it is predicted to gain under 4 meV more in the first or 8 meV in the second (16 after its first step), and that gain is counted. One that runs out of steps may have up to 50 meV left. The size correction (after Kumagai and Oba) uses a static permittivity of 10.9. Of the structures in PBEsol, 12 began from random distortions, at charges of +1, 0 and −1. Where PBEsol left other forms near the best there, the lowest few were relaxed in r²SCAN too. That stage found no clearly lower state that is counted.", "Every value leaves out spin–orbit coupling, which in r²SCAN narrows the host's gap by 0.02 eV (1%).", "The host was relaxed with its symmetry kept. On a coarser k-mesh that both codes took, VASP's gap with the supercell's PAW files differs from our DFT code's in HSE06 by +0.000 eV (+0.0%), and in DD-RSH-CAM by +0.007 eV (+0.3%).", "DD-RSH-CAM's share of exact exchange comes from the electronic permittivity in r²SCAN, and wasn't made self-consistent. Fitted to the screening in the random-phase approximation on r²SCAN's bands, its inverse range is 1.25 Å⁻¹.", "The search can still miss a lower structure. In 91 settled defects of a random sample, twelve further random starting structures at each charge that they held lowered the least energy at some Fermi level by over 0.1 eV in 11, in r²SCAN's first supercell. The median of those falls was 0.4 eV (17% of the gap), and the largest 1.9 eV. Counting unstable charges too, 27 of 424 states fell by over 0.1 eV. This record's values include no such further random structures.", "To scale any error here, 0.1 eV is 4.4% of this crystal's gap in HSE06. The tests and other runs of ours that the methods' notes cite mostly used earlier builds of the programs."], "on r²SCAN": ["Aligned by the mean electrostatic potential, HSE06's valence-band top lies 0.26 eV below r²SCAN's, and its conduction-band bottom 0.14 eV above r²SCAN's, whose gap is 1.89 eV with the supercell's settings. Unless it is said below, a deep level stays put while those edges move, so its depth changes by that edge's shift.", "With r²SCAN, VASP also relaxed the states that are stable or nearly so in a larger supercell, of 96 atoms whose images lie 13.4 Å apart, and corrected them likewise. That changed their energies by +0.01 eV at +1, +0.04 eV at 0 and +0.11 eV at −1. The results include those changes, while the structures and the relaxation that follows a capture are the first cell's. Any other charge takes the change of the nearest one that was repeated. Counting from the valence-band top, the first cell alone gave (+1/0) at 2.07 eV.", "At a charge of 0 the electron has a wide orbital made of the band's own states, so that electron's energy is counted from the conduction-band bottom, and moves with it from r²SCAN to HSE06.", "At a charge of +1, it has 4 P at 2.35 Å, where Ga had 4 P at 2.36 Å. At a charge of 0, with one unpaired electron, it has 4 P at 2.38 Å, where Ga had 4 P at 2.36 Å.", "These energies put the crystal 3 meV per atom above its competing phases of other formulas, which is within the functional's error, so it is taken as level with them, which narrows the chemical potentials' range or fixes them.", "The following capture's numbers are only for information, and aren't settled, since a carrier has a wide orbital, which so small a cell confines. At a charge of 0 the defect can capture a hole from the valence-band top, which frees 2.11 eV. The atoms then move, by 0.6 amu^½ Å in mass-weighted distance, and give 0.08 eV to phonons, so the emission peaks at 2.03 eV. Of that relaxation, 0.04 eV is the correction for the cell's size, mostly for the ions' polarisation beyond it. The motion and its forces are only those within the cell. They relax too little within the cell for the phonons' energy to be told from noise, but by a classical estimate the band is 0.15 eV wide at half its height at 300 K. As it came, that energy is 44 meV, for a Huang–Rhys factor of 1.8, which is only for information. The two states' parabolas cross 13.2 eV up, which is the classical barrier to capture without light. Any error in HSE06's gap passes into these energies.", "With the Fermi level at the valence-band top, the formation energy is 3.61 eV at a charge of −1. By these runs that charge is never stable, and in a larger cell the defect may not keep it.", "With the Fermi level less than 0.92 eV above the valence-band top its energy is below zero, so it would form until it had pushed the Fermi level back.", "The chemical potentials rest on energies at 0 K in r²SCAN, by our DFT code, of the elements, the host and any competing phases, each relaxed within its symmetry and searched for lower magnetic states in small cells. Those phases were picked from lists of known and predicted crystals by earlier calculations and learned potentials' estimates, so one may have been missed. Unmeasured cells that seem to be only the host with a little of the guest weren't counted.", "The formation energy depends only on the difference between the two chemical potentials, and other pairs may give the same.", "Only the nearest neighbours are listed, so longer bonds may be left out."], "on HSE06": ["Our DFT code then relaxed the perfect cell and three of the defect's structures in HSE06, on the same lattice. The perfect cell's atoms hardly moved. The valence-band top and the gap of 2.29 eV are HSE06's by our DFT code for the crystal's own cell, whose atoms were relaxed likewise, but on a k-mesh and with its symmetry kept. That hardly changed the gap.", "A carrier is widely spread in the hybrid. Such an electron's level is less sure.", "At each structure's end our DFT code searched for a lower electronic state, with the net spin free. The atoms were held in that search, so it can miss a state that is lower only once they have moved. For the states that count it found none more than 0.03 eV lower.", "With r²SCAN, VASP also relaxed the states that are stable or nearly so in a larger supercell, of 96 atoms whose images lie 13.4 Å apart, and corrected them likewise. That changed their energies by +0.01 eV at +1, +0.04 eV at 0 and +0.11 eV at −1. HSE06 wasn't run in that cell, and its energies at those charges are given the same changes. Any other charge takes the change of the nearest one that was repeated.", "As the Fermi level rises through the gap, the defect's charge goes from +1 to 0. (+1/0) lies 2.06 eV above the valence-band top and 0.23 eV below the conduction-band bottom. No negative state was found to be stable in the gap (though the crossing (0/−1) lies only 0.07 eV inside the conduction band).", "Counting from the valence-band top, the study from r²SCAN's energies, in the same gap, has (+1/0) at 2.11 eV.", "At a charge of +1, it has 4 P at 2.35 Å, where Ga had 4 P at 2.36 Å. At a charge of 0, with one unpaired electron and 36% of the atoms' spin on one Ge and four P, it has 4 P at 2.38 Å, where Ga had 4 P at 2.36 Å.", "The defect's own relaxation in HSE06 gained 0.00 eV at +1, 0.00 eV at 0 and 0.00 eV at −1. At a charge of 0 a carrier has a wide orbital, which in so small a cell gains up to 0.13 eV too much by exchange with itself, so it may be bound that much less.", "The following capture's numbers are only for information, and aren't settled, since a carrier has a wide orbital, which so small a cell confines. At a charge of 0 the defect can capture a hole from the valence-band top, which frees 2.06 eV. The atoms then move, by 0.6 amu^½ Å in mass-weighted distance, and give 0.09 eV to phonons, so the emission peaks at 1.97 eV. Of that relaxation, 0.04 eV is the correction for the cell's size, mostly for the ions' polarisation beyond it. The motion and its forces are only those within the cell. They relax too little within the cell for the phonons' energy to be told from noise, but by a classical estimate the band is 0.16 eV wide at half its height at 300 K. As it came, that energy is 44 meV, for a Huang–Rhys factor of 2.1, which is only for information. The two states' parabolas cross 10.8 eV up, which is the classical barrier to capture without light. Any error in HSE06's gap passes into these energies.", "Only the nearest neighbours are listed, so longer bonds may be left out."], "on DD-RSH-CAM": ["Our DFT code then relaxed the perfect cell and three of the defect's structures in DD-RSH-CAM, on the same lattice. The perfect cell's atoms moved by up to 0.01 Å, which gained 0.01 eV, and the defect's structures were given the same moves beforehand. The valence-band top and the gap of 2.38 eV are DD-RSH-CAM's by our DFT code for the crystal's own cell, whose atoms were relaxed likewise, but on a k-mesh and with its symmetry kept. That widened the gap by 0.01 eV. DD-RSH-CAM's share of exact exchange falls from 100% at short range to 11% at long range, which is the inverse of the crystal's electronic permittivity, and is half way between at 0.4 Å.", "At each structure's end our DFT code searched for a lower electronic state, with the net spin free. The atoms were held in that search, so it can miss a state that is lower only once they have moved. For the states that count it found none more than 0.03 eV lower.", "With r²SCAN, VASP also relaxed the states that are stable or nearly so in a larger supercell, of 96 atoms whose images lie 13.4 Å apart, and corrected them likewise. That changed their energies by +0.01 eV at +1, +0.04 eV at 0 and +0.11 eV at −1. DD-RSH-CAM wasn't run in that cell, and its energies at those charges are given the same changes. Any other charge takes the change of the nearest one that was repeated.", "Its levels in DD-RSH-CAM aren't settled, since at a charge of 0 a carrier has a wide orbital, which in so small a cell gains up to 0.2 eV too much by exchange with itself.", "Counting from the valence-band top, the study from r²SCAN's energies, in HSE06's gap of 2.3 eV, has (+1/0) at 2.11 eV. That puts (+1/0) 0.18 eV below HSE06's conduction-band bottom.", "These further numbers aren't settled. By DD-RSH-CAM's own states, at +1, 0 and −1, (+1/0) lies 0.25 eV below the conduction-band bottom. The energy of so spread an electron depends on the cell. At its one k-point, the perfect crystal's lowest empty level lies 0.27 eV above the conduction-band bottom, and the electron gains up to 0.21 eV by exchange with itself."]}, "run_times": ["HSE06 single point, with a search for lower states, in our DFT code, 2 runs (48 atoms): 40 to 96 s each on 8 vCPUs (AMD EPYC, Intel Xeon).", "HSE06 relaxation, with a search for lower states, in our DFT code, 4 runs (48 atoms): 35 to 670 s each on 8 vCPUs (AMD EPYC, Intel Xeon).", "HSE06 band edges of the host in our DFT code (8 atoms): 6 s on 16 vCPUs (AMD EPYC).", "HSE06 relaxation of the host's own cell in our DFT code (8 atoms): 9 s on 8 vCPUs (AMD EPYC).", "HSE06 band edges of the host in our DFT code (8 atoms): 7 s on 8 vCPUs (AMD EPYC).", "DD-RSH-CAM single point, with a search for lower states, in our DFT code (48 atoms): 88 s on 8 vCPUs (AMD EPYC).", "DD-RSH-CAM relaxation, with a search for lower states, in our DFT code, 4 runs (48 atoms): 55 to 220 s each on 8 vCPUs (AMD EPYC, Intel Xeon).", "DD-RSH-CAM band edges of the host in our DFT code (8 atoms): 7 s on 16 vCPUs (AMD EPYC).", "DD-RSH-CAM relaxation of the host's own cell in our DFT code (8 atoms): 35 s on 8 vCPUs (Intel Xeon).", "DD-RSH-CAM band edges of the host in our DFT code (8 atoms): 15 s on 8 vCPUs (AMD EPYC).", "HSE06 single point of a reference in our DFT code, 2 runs (2 to 4 atoms): 16 to 23 s each on 8 vCPUs (AMD EPYC).", "r²SCAN single point, with a search for lower states, in our DFT code, 3 runs (48 atoms): 35 to 73 s each on 8 vCPUs (AMD EPYC, Intel Xeon).", "r²SCAN single point of a reference in our DFT code, 2 runs (2 to 4 atoms): 4 to 6 s each on 8 vCPUs (AMD EPYC)."]}